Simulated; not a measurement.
{"formula": "Mo(S2O5)(SO4)", "space_group": "Cc", "property": "magnetic ground state among collinear orders", "method": {"name": "r²SCAN+U (U = 2.7 eV on Mo)", "program": "dft", "known_error": "On oxides and halides with a U in our tests, it told rightly whether a magnet has a net moment or is an antiferromagnet in 158 of 184, missed measured ordered moments by 0.3 μB on average, and gave an order to 10 of 11 that really have none. Its competing phases and elements may have used any of our builds. Put on one zero, their energies agreed within 0.13 meV per atom in nine of ten, but about one magnetic run in fifty ended in another state."}, "notes": ["The moments are spins alone, and a site's is that within a sphere whose radius is about 0.4 of its atom's shortest bond. That holds only a third to three quarters of a 4d or 5d ion's spin.", "The gap in r²SCAN+U may be too narrow, but a U on Mo or W can also open a gap in a crystal that is really a metal."], "caution": "Some of these results are doubtful; see the notes after them.", "structure": {"cell": {"a": 13.615, "b": 7.987, "c": 9.104, "beta": 128.38}, "sites": [["Mo", "4a", 0, 0.2499, 0], ["S", "4a", 0.0911, 0.0418, 0.7987], ["S", "4a", 0.251, 0.4873, 0.2447], ["S", "4a", 0.3604, 0.0115, 0.6257], ["O", "4a", 0.073, 0.0483, 0.947], ["O", "4a", 0.0791, 0.147, 0.2545], ["O", "4a", 0.1561, 0.3621, 0.0876], ["O", "4a", 0.192, 0.4173, 0.8024], ["O", "4a", 0.2385, 0.0732, 0.912], ["O", "4a", 0.3149, 0.4282, 0.6879], ["O", "4a", 0.3405, 0.3583, 0.4021], ["O", "4a", 0.4102, 0.1504, 0.2345], ["O", "4a", 0.4437, 0.0463, 0.5745]], "relaxed_in": "r²SCAN+U (U = 2.7 eV on Mo)", "starting_structure": "a calculated one from the Alexandria database"}, "values": {"magnetic_order": "antiferromagnetic", "kind_of_order_is_decided_in_this_method": true, "net_moment_μB_per_formula_unit": 0.0, "site_moments_μB": {"Mo": [1.11, -1.11]}, "list_of_orders": [{"order": "spins opposed in half of the Mo–Mo pairs at 5.35 Å and half at 6.06 Å", "energy_meV_per_magnetic_atom": -0.6}, {"order": "spins opposed in all of the Mo–Mo pairs at 5.35 Å and none at 6.06 Å", "energy_meV_per_magnetic_atom": -0.6}, {"order": "spins opposed in all of the Mo–Mo pairs at 5.35 Å and half at 6.06 Å", "energy_meV_per_magnetic_atom": -0.6}, {"order": "the ground state's order (spins opposed in all of the Mo–Mo pairs at 5.35 Å and all at 6.06 Å)", "energy_meV_per_magnetic_atom": -0.5}, {"order": "parallel spins", "energy_meV_per_magnetic_atom": 0}]}, "ground_state": {"method": "r²SCAN+U", "program": "dft", "energy_above_hull_meV_per_atom": 66}, "notes_on_the_results": {"notes": ["By their coarse meshes of k-points, the list's energies can be several meV off.", "The lowest orders that were compared lie within 1 meV per magnetic atom of each other, so in this method the crystal would order only below about 10 K, if at all, unless other pairs of spins couple more strongly.", "Spins are opposed in all of the Mo–Mo pairs at 5.35 Å and in all at 6.06 Å. The spins form alternating (001) layers, 3.6 Å apart.", "This is the lowest state found from ten collinear starts. The list's distances and energies, per Mo, are from rougher runs with fewer k-points, on the structure relaxed from parallel spins. With the full k-points, and relaxed only where that promised a gain, this state lies 0.5 meV per Mo below parallel spins. Relaxing this order promised next to no gain, so its structure is the one to which the parallel start relaxed. The order that is lowest in the list has no final run to set against this one, so the pattern of the opposed spins is in doubt. The list leaves out further states, from 0.0 up.", "The electrons with a U may settle in several states, and this is the lowest that a search found in this cell."]}}